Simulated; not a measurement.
{"subject": "Diffusion of one Mo adatom on Al(111) with Ga in a quarter of its top layer", "series": ["Adatoms on Al(111) with Ga in a quarter of its top layer, in which the adatom changes", "Mo adatoms on Al(111), with a solute in a quarter of its top layer, in which the solute changes"], "substrate": "The cell has Al₆₀Ga₄ and one adatom, in 11.28 × 11.28 Å at 60°, and is 22.4 Å high. It was cut from the fcc crystal (a = 3.990 Å in r²SCAN+rVV10), with close-packed rows along x, and its lowest 32 atoms are held. The added element's arrangement is a chosen model, p(2×2), and wasn't compared with others, such as mixed, clustered or misfitted ones. The clean slab was relaxed in each semilocal method, also from one random shake, which found nothing lower by over 0.02 eV. No other reconstruction was tried, whatever the real face does.", "method": {"r²SCAN+rVV10": "Plane-wave PAW in the DFT code, with a cutoff of 450 eV (the middle of a smooth one), 3 × 3 k-points centred on Γ, Gaussian smearing of 0.15 eV extrapolated to zero, and a dipole correction. Spin is collinear, with a free moment. Each site and saddle is converged to 0.03 eV/Å on DFT's own forces, and each saddle's DFT curvature along its path is negative or nearly zero, unless a doubt says otherwise. Forces had an SCF tolerance of 1e-6 eV an atom, which is looser than the default. Each energy had the default, and the program's search for lower electronic states.", "PBEsol": "Converged in the same way at its own lattice constant (+0.6%), with a cutoff of 420 eV. r²SCAN+rVV10's points didn't give its barriers, so it had a search of its own, from those paths.", "RPBE": "Converged in the same way at its own lattice constant (+1.9%), with a cutoff of 420 eV. r²SCAN+rVV10's points didn't give its barriers, so it had a search of its own, from those paths.", "search": "The learned potential PET-MAD-S v1.6.0, corrected to this case's 76 r²SCAN+rVV10 points, proposed the structures. From 9 unlike places it found 7 sites and traced 12 paths between sites, and 6 exchanges with one surface atom, of which DFT followed the lowest if it came within about 0.6 eV of the hops. Every energy here is DFT's, but which sites a saddle joins, and the stability of each point in other directions, rest on that corrected potential.", "left_out": "The energies have no zero-point or thermal part, and no spin–orbit coupling. The cell is neutral, and the surface has no defects but those named."}, "known_errors": ["No measurement on a strained, capped, alloyed or partly covered metal was compared. Against 87 measured barriers on flat faces, mostly of metals, r²SCAN+rVV10's median error is 26% (0.08 eV), more often too high than too low, which misses our mark of 20%. Between cases that share an adatom or a substrate and differ by over 0.1 eV, it has the right order in 169 of 186 pairs, with a mean error of 47% of the mean difference. The measurements have errors too, and those of different laboratories sometimes differ severalfold. On the 67 that all three have, the median errors are 25% in r²SCAN+rVV10, 26% in PBEsol and 19% in RPBE.", "Against 26 measured adsorption energies of metal atoms, nearly all on metals, r²SCAN+rVV10's median error is 26% (0.53 eV; always guessing the measured median gives 15%), and it binds too strongly in 21. That misses our mark of 10%.", "A harder search from other starts, begun on another potential, was made for 24 random cases of this sort. It changed none of 31 barriers by over 0.03 eV, and 2 more had a value in only one of the searches. Rearranged structures are only met by chance, and it met one over 0.1 eV below the usual search's lowest in 1 of those cases. In one its lowest site was 1.6 eV (20%) higher.", "In 15 random cases on flat metals, two more layers with a finer k-mesh and more vacuum changed barriers by a mean of 0.01 eV (2% of their mean size) and at most 0.03 eV, and adsorption energies by a mean of 0.04 eV (1% or less of their mean size) and at most 0.14 eV. In 1 case the larger cell gave no barrier. In one more the two cells' lowest sites were unlike structures, 2.8 eV apart.", "In 11 random cases on flat metals, a wider cell changed barriers by a mean of 0.01 eV (3% of their mean size) and at most 0.07 eV, and adsorption energies by a mean of 0.04 eV (1% of their mean size) and at most 0.11 eV. In one more the two cells' lowest sites were unlike structures, 1.1 eV apart."], "meanings": "An adsorption energy is from the clean slab and the free atom, and is negative where the atom binds. A barrier for hopping is the highest saddle on the lowest route that was found from the adatom's lowest site to a copy of it, less that site's energy. A structure counts as rearranged, and not as a site, if an atom of the slab has left its place, or if the adatom lies over 2 Å below where it would touch the slab from above (by covalent radii). In an exchange the adatom takes a surface atom's place, and that atom becomes the adatom. Its barrier also counts from the lowest site.", "doubts": ["Some of these results are doubtful; see the notes after them."], "energies_eV": {"barrier for hopping, in the easiest direction": {"r²SCAN+rVV10": 0.143, "PBEsol": 0.442, "RPBE": 0.442}, "barrier for exchange with a surface atom": {"r²SCAN+rVV10": 0.071, "PBEsol": 0.034}, "adsorption energy": {"r²SCAN+rVV10": -2.654, "PBEsol": -3.941, "RPBE": -2.979}, "energy after an exchange, from the adatom's lowest site": {"r²SCAN+rVV10": -2.632}, "adsorption energy in the rearranged structure": {"r²SCAN+rVV10": -3.022}}, "not_found": ["RPBE has no barrier for exchange with a surface atom, as it didn't converge on a saddle at the top of the path."], "agreement_between_methods": ["The barrier for hopping spans 0.299 eV among these 3 methods, or 87% of their mean size.", "The adsorption energy spans 1.287 eV among these 3 methods, or 40% of their mean size.", "Of the easiest hop and exchange, exchange is lower in r²SCAN+rVV10 and PBEsol.", "They agree on the sign of each energy that more than one of them gives."], "rates_per_second": {"about": "At 25, 100, 250 and 400 °C, for crossing one copy of that saddle from the site that its barrier counts from, by transition-state theory with no tunnelling or recrossing. Every method takes r²SCAN+rVV10's prefactors, which treat the adatom alone, on a held slab, as a quantum harmonic oscillator. The prefactors haven't been checked against measurements, and an error of 0.1 eV in a barrier changes a rate 49-fold at 25 °C and 5.6-fold at 400 °C.", "hopping, in the easiest direction": {"prefactor": "4.4e12, 4.4e12, 4.3e12, 4.3e12 (from vibrations of 2.8, 4.2 and 4.4 THz at the site, and 2.9 and 4.2 THz across the saddle)", "note": "The barrier is under 3 kT from 400 °C in r²SCAN+rVV10. The motion is then no longer by separate hops, and the rate is only a scale.", "r²SCAN+rVV10": "1.7e10, 5.1e10, 1.8e11, 3.7e11", "PBEsol": "1.5e5, 4.7e6, 2.4e8, 2.1e9", "RPBE": "1.5e5, 4.7e6, 2.4e8, 2.1e9", "fastest_over_slowest": "1.1e5, 1.1e4, 7.6e2, 1.7e2"}, "exchange with a surface atom": {"prefactor": "4.4e12, 4.4e12, 4.3e12, 4.3e12 (assumed to be that for hopping in the easiest direction, so these rates may be tenfold off or more)", "note": "The barrier is under 3 kT from 25 °C in r²SCAN+rVV10 and PBEsol. The motion is then no longer by separate hops, and the rate is only a scale.", "r²SCAN+rVV10": "2.8e11, 4.8e11, 9.0e11, 1.3e12", "PBEsol": "1.2e12, 1.5e12, 2.0e12, 2.4e12", "fastest_over_slowest": "4.2, 3.2, 2.3, 1.9"}}, "routes_in_r²SCAN+rVV10": {"barrier for hopping, in the easiest direction": "Routes of this height span the whole plane. On the corrected potential one of them has 5 moves, of 1.7, 1.1, 1.0, 1.0 and 1.1 Å, and advances by (5.6, 0.0) Å.", "barrier for exchange with a surface atom": "On the corrected potential the Al atom that is pushed out ends 2.8 Å from where the adatom was."}, "sites_and_saddles_in_r²SCAN+rVV10": {"lowest site": {"place": "0.2 Å from a bridge", "nearest_neighbours_A": "1 Ga at 2.47, 1 Al at 2.49, 1 Al at 2.64, 1 Al at 2.78", "height_over_the_clean_slab's_outermost_atom_A": 1.63, "most_displaced_atom_of_the_slab": "Ga, by 0.38 Å", "adatom's_Hirshfeld_moment_muB": 2.53, "cell's_moment_muB": 2.57, "change_in_the_work_function_eV": -0.31, "atoms_around_the_adatom_A": "Mo 0.00 0.00 0.00; Ga 1.68 0.22 -1.79; Al -1.78 0.19 -1.73; Al -0.10 -2.17 -1.51; Al -0.08 2.39 -1.41; Al 2.81 -2.29 -1.64; Al -0.08 -0.61 -3.95; Al -2.99 -2.34 -1.65"}, "saddle of the hop": {"energy_over_the_lowest_site_eV": 0.143, "place": "an fcc hollow (above no atom of the second layer)", "nearest_neighbours_A": "2 Al at 2.58, 1 Al at 2.62", "height_over_the_clean_slab's_outermost_atom_A": 1.92, "most_displaced_atom_of_the_slab": "Al, by 0.11 Å", "adatom's_Hirshfeld_moment_muB": 3.42, "cell's_moment_muB": 3.67, "change_in_the_work_function_eV": -0.4, "adatom's_rough_share_of_the_motion_along_the_path": 0.56, "atoms_around_the_adatom_A": "Mo 0.00 0.00 0.00; Al 1.34 -0.98 -1.97; Al -0.17 1.65 -1.97; Al -1.59 -0.92 -1.87; Ga 2.64 1.53 -1.83; Ga -0.15 -3.37 -1.90; Ga -3.00 1.56 -1.90"}, "saddle of the exchange": {"energy_over_the_lowest_site_eV": 0.071, "nearest_neighbours_A": "1 Ga at 2.40, 2 Al at 2.45, 1 Al at 2.84", "height_over_the_clean_slab's_outermost_atom_A": 1.21, "most_displaced_atom_of_the_slab": "Al, by 0.73 Å", "adatom's_Hirshfeld_moment_muB": 1.51, "cell's_moment_muB": 1.56, "change_in_the_work_function_eV": -0.2, "adatom's_rough_share_of_the_motion_along_the_path": 0.18, "atoms_around_the_adatom_A": "Mo 0.00 0.00 0.00; Ga 1.80 1.04 -1.20; Al -2.03 0.80 -1.11; Al -0.32 -2.16 -1.11; Al -0.12 -0.07 -2.83; Al -0.18 2.83 -1.08; Al 2.36 -1.57 -1.08; Al -3.11 -1.79 -1.20"}, "end of the exchange": {"energy_over_the_lowest_site_eV": -2.632, "nearest_neighbours_A": "1 Al at 2.53, 1 Al at 2.65, 1 Al at 2.68, 1 Al at 2.69, 1 Ga at 2.73, 1 Al at 2.75, 1 Al at 2.76, 1 Al at 2.77, 1 Al at 2.78, 1 Ga at 3.04", "height_over_the_clean_slab's_outermost_atom_A": -0.23, "most_displaced_atom_of_the_slab": "Al, by 2.33 Å, with its neighbours 1 Mo at 2.53, 1 Ga at 2.61 Å", "place": "in the place of the atom that it pushed out", "adatom's_Hirshfeld_moment_muB": 0.0, "change_in_the_work_function_eV": 0.03, "atoms_around_the_adatom_A": "Mo 0.00 0.00 0.00; Al -0.83 -1.08 2.13; Al -0.03 1.56 -2.15; Al 1.36 -0.88 -2.14; Al -1.41 -0.88 -2.11; Ga 1.37 2.35 0.23; Al -1.40 2.37 0.16; Al 2.76 -0.04 0.16; Al 1.29 -2.44 0.18; Al -2.77 -0.09 0.18; Ga -1.49 -2.65 0.16; Al 2.81 1.58 -2.15; Al -2.88 1.58 -2.15; Al -0.04 -3.38 -2.15"}, "other site 1": {"energy_over_the_lowest_site_eV": 0.041, "place": "0.2 Å from a bridge", "nearest_neighbours_A": "2 Al at 2.49, 1 Ga at 2.65, 1 Al at 2.78", "height_over_the_clean_slab's_outermost_atom_A": 1.69, "most_displaced_atom_of_the_slab": "Al, by 0.40 Å", "adatom's_Hirshfeld_moment_muB": 2.62, "cell's_moment_muB": 2.77, "change_in_the_work_function_eV": -0.3, "atoms_around_the_adatom_A": "Mo 0.00 0.00 0.00; Al 0.66 -1.55 -1.83; Al -1.01 1.34 -1.83; Ga 1.92 1.11 -1.45; Al -2.08 -1.20 -1.40; Al 0.54 0.31 -4.01; Al 0.55 3.67 -1.70; Al 3.45 -1.36 -1.70"}, "rearranged structure": {"energy_over_the_lowest_site_eV": -0.368, "nearest_neighbours_A": "1 Ga at 2.46, 2 Al at 2.48, 1 Al at 2.65, 1 Al at 2.66, 1 Al at 2.67", "height_over_the_clean_slab's_outermost_atom_A": 1.21, "most_displaced_atom_of_the_slab": "Ga, by 1.87 Å, with its neighbours 1 Mo at 2.46, 2 Al at 2.57 Å", "adatom's_Hirshfeld_moment_muB": 0.57, "cell's_moment_muB": 0.59, "change_in_the_work_function_eV": -0.02, "atoms_around_the_adatom_A": "Mo 0.00 0.00 0.00; Ga -2.12 1.22 0.29; Al 0.46 -2.21 -1.04; Al 2.14 0.71 -1.04; Al 0.01 2.41 -1.10; Al -2.08 -1.22 -1.10; Al 0.06 -0.04 -2.67; Al 3.24 -1.87 -1.20"}}, "in_the_other_searches": {"PBEsol": {"lowest site": {"nearest_neighbours_A": "1 Ga at 2.40, 2 Al at 2.45, 1 Al at 2.76, 1 Al at 2.77, 1 Al at 2.80", "size_of_the_adatom's_moment_muB": 0.0}, "saddle of the easiest hop": {"place": "0.4 Å from a bridge", "nearest_neighbours_A": "1 Al at 2.37, 1 Al at 2.47, 1 Ga at 2.54, 1 Al at 2.67", "size_of_the_adatom's_moment_muB": 0.0}}, "RPBE": {"lowest site": {"nearest_neighbours_A": "1 Al at 2.45, 2 Al at 2.53, 2 Ga at 2.68", "size_of_the_adatom's_moment_muB": 0.0}, "saddle of the easiest hop": {"nearest_neighbours_A": "1 Al at 2.43, 1 Al at 2.52, 1 Ga at 2.59, 1 Al at 2.72", "size_of_the_adatom's_moment_muB": 1.32}}}, "clean_surface": {"work_function_eV": {"r²SCAN+rVV10": 4.16, "PBEsol": 4.11, "RPBE": 3.94}}, "free_atom": {"moment_muB": {"r²SCAN+rVV10": 6.0, "PBEsol": 6.0, "RPBE": 6.0}}, "notes_on_the_results": {"doubts": ["In RPBE another search's lowest site relaxed into a rearranged structure, 0.35 eV under its own. So its barriers are those of a metastable adatom.", "RPBE converged on a lower saddle than the one given, which the search's last paths don't include, so it may have missed a lower route.", "The search met a structure in which the atom has gone beneath the surface, or displaced or reacted with its atoms, and which is 0.37 eV lower in r²SCAN+rVV10, 2.90 eV lower in PBEsol and 2.76 eV lower in RPBE. So any barriers are those of a metastable adatom, and the barrier to that structure, which wasn't calculated, may be lower.", "The methods give the adatom unlike spins at its lowest site, with 2.5 μB in r²SCAN+rVV10, 0.0 μB in PBEsol and 0.0 μB in RPBE."]}, "run_times": ["r²SCAN+rVV10 relaxation of a bulk metal in the DFT code (1 atoms): 7 s on 8 vCPUs (AMD EPYC).", "r²SCAN+rVV10 relaxation of a clean slab (64 atoms): 85 s on 16 vCPUs (AMD EPYC).", "search for sites and paths on the learned potential PET-MAD-S v1.6.0 (65 atoms): 1,023 s on 8 vCPUs (AMD EPYC).", "r²SCAN+rVV10 single points that steer the search in the DFT code, 21 runs (65 atoms): 9 to 22 s each on one H100.", "search for sites and paths on the learned potential PET-MAD-S v1.6.0, corrected to the DFT points so far, 5 runs (65 atoms): 360 to 1,488 s each on 16 vCPUs (AMD EPYC).", "r²SCAN+rVV10 points that settle a minimum, and its search for lower states, in the DFT code, 6 runs (65 atoms): 24 to 67 s each on one H100.", "r²SCAN+rVV10 points that settle a saddle, and its search for lower states, in the DFT code, 5 runs (65 atoms): 29 to 61 s each on one H100.", "search for sites and paths on the learned potential PET-MAD-S v1.6.0, corrected to the DFT points so far, 8 runs (65 atoms): 515 to 2,261 s each on 8 vCPUs (AMD EPYC, Intel Xeon).", "r²SCAN+rVV10 single point of a clean slab, with the search for lower states, in the DFT code (64 atoms): 14 s on one H100.", "r²SCAN+rVV10 states of a free atom in the DFT code (1 atoms): 25 s on 8 vCPUs (AMD EPYC).", "r²SCAN+rVV10 single points for the adatom's vibrations in the DFT code, 2 runs (65 atoms): 21 to 28 s each on one H100.", "PBEsol relaxation of a bulk metal in the DFT code (1 atoms): 5 s on 8 vCPUs (AMD EPYC).", "PBEsol relaxation of a clean slab, 2 runs (64 atoms): 8 to 14 s each on one H100.", "PBEsol single point of a clean slab, with the search for lower states, in the DFT code (64 atoms): 12 s on one H100.", "PBEsol states of a free atom in the DFT code (1 atoms): 10 s on 8 vCPUs (AMD EPYC).", "PBEsol points that settle a minimum, and its search for lower states, in the DFT code, 4 runs (65 atoms): 34 to 68 s each on one H100.", "PBEsol points that settle a saddle, and its search for lower states, in the DFT code, 8 runs (65 atoms): 32 to 72 s each on one H100.", "PBEsol single points that steer the search in the DFT code, 9 runs (65 atoms): 10 to 20 s each on one H100.", "RPBE relaxation of a bulk metal in the DFT code (1 atoms): 6 s on 8 vCPUs (AMD EPYC).", "RPBE relaxation of a clean slab, 2 runs (64 atoms): 10 to 15 s each on one H100.", "RPBE single point of a clean slab, with the search for lower states, in the DFT code (64 atoms): 13 s on one H100.", "RPBE states of a free atom in the DFT code (1 atoms): 9 s on 8 vCPUs (AMD EPYC).", "RPBE points that settle a minimum, and its search for lower states, in the DFT code, 11 runs (65 atoms): 23 to 70 s each on one H100.", "RPBE points that settle a saddle, and its search for lower states, in the DFT code, 11 runs (65 atoms): 24 to 79 s each on one H100.", "search for sites and paths on the learned potential PET-OMat-S v1.0.0, corrected to the DFT points so far, 6 runs (65 atoms): 387 to 767 s each on 8 vCPUs (AMD EPYC, Intel Xeon).", "RPBE single points that steer the search in the DFT code, 12 runs (65 atoms): 9 to 22 s each on one H100.", "search for sites and paths on the learned potential PET-OMat-S v1.0.0, corrected to the DFT points so far, 2 runs (65 atoms): 448 to 477 s each on 16 vCPUs (AMD EPYC, Intel Xeon)."]}